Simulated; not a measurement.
{"material": "amorphous SiO₂/largely crystalline HfO₂ with an oxide layer of 50% Ga and 50% Nb", "family": "dipole layers between amorphous silica and largely crystalline hafnia", "design": {"dopant": "Ga", "codopant": "Nb", "share": 50}, "added_cations_1e14_per_cm2": {"Ga": 3.63, "Nb": 3.63}, "method": "Learned potentials made this structure. NEP89 quenched the two films, and PET-MAD relaxed them, and then, with every mass set to 25 u, melted the middle of the stack at 5000 K, held it at 3200 K for 4.5 ps, cooled it to 1400 K in 9 ps and then to 100 K, and relaxed it. r²SCAN at 500 eV (PAW, Γ point, dipole correction) then relaxed it for up to 12 steps, towards 0.12 eV/Å. Atoms tagged 0 stayed where the potentials put them, and those tagged 2 moved as one body. The undoped stacks' and crystalline oxides' values were calculated beforehand in the DFT code, with the same PAW files. A threshold shift is the vacuum step of a blank, which is the same stack with a layer of HfO₂, less this stack's.", "check_against_measurements": "This method missed its check: for six elements, differences between mean shifts were 0.32 V off, where 0.25 was allowed and predicting no change gives 0.44. That supports a large change's direction, and not its size. The other quantities are unchecked. No measured shift was compared for Ga. No measured shift was compared for Nb.", "limits": "There is no silicon channel, gate metal or fixed charge, and the layer was put at the interface by hand. The potentials have no explicit long-range electrostatics. PET-MAD's energies favour large dipoles more than r²SCAN's do, so it probably exaggerates differences between layers. The slab's free faces can set its gap. The melt's height is fixed by an assumed volume for each oxide, which the added thickness mostly repeats.", "note": "This is one small glass. Its step scatters from glass to glass by 0.6 to 1.2 V, depending on the layer, so only the mean of many is a prediction. A state's shares are as the DFT code divides it among the atoms, and another division would give other shares.", "zero_of_the_shifts": "The blank only adds HfO₂ to HfO₂, which should shift nothing, yet its vacuum step lies 0.26 ± 0.05 V from that of the stack with no layer, for an unknown cause. So the zero of these shifts is unsure by about that much, and those from the blank were mostly more negative than the measured ones. This layer's mean shift is negative from the blank and positive from the stack with no layer, so the calculation doesn't show which way it moves a threshold.", "threshold_shift_of_all_cells_V": {"mean": -0.053, "standard_error": 0.07, "cells": 127, "mean_from_the_stack_with_no_layer": 0.209}, "r2SCAN": {"vacuum_step_hafnia_less_silica_eV": 0.442, "slab_gap_eV": 2.282, "highest_filled_state_shares": {"Si": 0.0, "O": 0.95, "Hf": 0.05, "Nb": 0.0, "Ga": 0.0}, "lowest_empty_state_shares": {"Si": 0.02, "O": 0.34, "Hf": 0.0, "Nb": 0.61, "Ga": 0.02}, "threshold_shift_V": -1.815, "largest_force_left_eV_per_angstrom": 0.109, "dopants": {"Ga": {"effective_coordination_number": 4.36, "oxygen_bond_angstrom": 1.877, "share_of_its_oxygens_on_Si": 0.33, "share_of_its_oxygens_on_Hf": 0.47}, "Nb": {"effective_coordination_number": 4.68, "oxygen_bond_angstrom": 1.915, "share_of_its_oxygens_on_Si": 0.37, "share_of_its_oxygens_on_Hf": 0.42}}, "Si_O_Si_bridges": 42, "oxygens_on_one_Si": 11, "O_O_bonds": 0}, "structure_from_the_learned_potentials": {"cell_angstrom": [10.5, 10.5, 29.0], "elements": "Si Si Si O Si O Si O O O O Si Si Si Si O O Si O Si Si O O Si O Si O O Si O O Si O Si O Si Si O Si Si Si O O O O O O O O Si O O O O Si O O O O O O O O O O O O O O O O O O Hf Hf O O O O O O O O O Hf O O O O O O O O Hf O O O Hf O Hf O O Hf O Hf Hf Hf O O O Hf O O Hf Hf O O Hf O O Hf Hf O O O Hf Hf O O Hf Hf O Hf O O O O Hf Hf O O Hf O O O O Nb O Nb O O Ga O O Ga Nb O O O Nb Ga O O Ga O O O O", "tags": "101111000111011101011101101001101000010001110000010101001001000001010111211112112111222122212111221211221122222222112222112121111211212112121221111111111111111111111111", "positions_angstrom": [[2.846, 6.379, 11.41], [4.583, 10.281, 6.092], [5.591, 6.098, 11.054], [0.362, 0.319, 11.22], [9.299, 10.132, 10.793], [8.3, 4.076, 10.067], [7.96, 3.932, 8.478], [3.571, 0.845, 5.334], [2.392, 4.998, 7.597], [1.524, 2.457, 12.278], [5.967, 6.864, 9.676], [6.329, 7.978, 14.948], [2.43, 1.911, 5.851], [1.857, 10.151, 10.524], [4.555, 3.144, 10.389], [2.871, 0.644, 9.779], [4.439, 0.126, 7.695], [1.838, 3.737, 11.338], [9.932, 1.533, 7.351], [9.428, 3.949, 11.201], [0.159, 1.623, 12.38], [4.348, 6.788, 11.832], [4.771, 2.489, 8.873], [1.976, 8.559, 13.051], [5.255, 4.582, 10.583], [3.667, 1.329, 8.497], [3.009, 6.307, 9.786], [2.744, 3.464, 5.423], [8.448, 7.494, 6.649], [6.252, 8.628, 13.487], [8.41, 4.7, 15.39], [3.612, 7.319, 6.38], [2.478, 4.971, 12.13], [7.721, 10.218, 5.911], [0.664, 5.128, 5.731], [2.115, 6.365, 8.428], [6.062, 6.389, 8.118], [9.41, 2.438, 11.774], [2.249, 4.91, 5.972], [8.604, 1.15, 8.204], [9.87, 1.815, 5.747], [2.929, 3.315, 10.256], [1.176, 9.167, 9.407], [7.756, 7.022, 14.899], [9.361, 3.34, 5.41], [0.924, 1.578, 5.282], [7.606, 2.42, 8.02], [9.434, 7.773, 7.927], [8.337, 8.736, 5.609], [10.444, 8.042, 9.156], [4.711, 6.505, 7.258], [5.015, 2.221, 11.619], [7.852, 10.403, 7.524], [10.342, 1.11, 13.801], [9.651, 4.77, 6.153], [9.295, 4.494, 7.726], [0.667, 6.607, 9.138], [6.132, 10.405, 5.566], [3.072, 6.178, 5.323], [9.126, 4.898, 12.503], [4.128, 8.732, 5.793], [7.008, 7.414, 7.343], [8.808, 6.131, 5.819], [6.715, 4.896, 8.108], [2.352, 7.602, 7.389], [1.702, 7.368, 11.963], [8.712, 0.802, 5.168], [10.083, 3.546, 18.112], [2.51, 1.845, 7.479], [8.951, 0.714, 9.676], [6.743, 6.065, 12.2], [0.431, 4.202, 10.657], [8.675, 1.688, 23.759], [3.231, 7.036, 19.676], [8.508, 0.023, 19.666], [2.913, 8.044, 14.243], [2.051, 8.793, 19.515], [8.644, 3.439, 21.805], [4.626, 3.394, 18.331], [7.341, 8.79, 19.794], [0.99, 8.674, 23.832], [4.616, 8.628, 20.091], [6.872, 6.918, 18.144], [9.874, 1.749, 20.03], [4.799, 5.176, 22.289], [8.678, 8.681, 23.768], [8.642, 10.428, 21.813], [9.727, 5.232, 20.209], [5.919, 3.43, 21.992], [3.429, 1.681, 23.771], [8.648, 6.939, 21.803], [4.636, 1.438, 20.242], [0.674, 6.933, 22.003], [5.739, 1.699, 18.638], [2.868, 5.381, 16.249], [7.369, 1.779, 19.845], [3.43, 8.672, 23.759], [7.388, 6.93, 23.385], [10.047, 10.316, 18.344], [10.055, 5.185, 22.29], [6.221, 0.937, 14.083], [4.317, 7.212, 17.845], [7.383, 3.434, 23.385], [3.396, 6.91, 21.811], [8.371, 6.864, 19.714], [3.319, 10.432, 19.734], [10.055, 8.68, 22.302], [3.389, 10.433, 21.814], [3.39, 3.421, 21.805], [3.428, 5.168, 23.765], [10.055, 1.682, 22.297], [0.988, 1.683, 23.827], [0.985, 5.182, 23.823], [7.386, 10.432, 23.393], [5.922, 8.771, 18.349], [7.312, 3.612, 18.007], [0.667, 3.432, 22.006], [2.14, 10.428, 23.402], [6.239, 8.678, 23.817], [0.668, 10.43, 22.019], [8.677, 3.539, 19.711], [5.777, 5.187, 18.495], [6.234, 5.181, 23.814], [2.028, 1.215, 19.101], [8.675, 5.189, 23.756], [0.954, 4.918, 17.388], [3.885, 3.433, 16.367], [3.936, 2.89, 14.497], [4.614, 10.432, 18.175], [2.138, 6.924, 23.396], [0.431, 8.431, 18.311], [0.666, 0.65, 16.258], [4.798, 1.682, 22.295], [9.846, 8.484, 20.102], [6.236, 1.687, 23.818], [5.614, 4.621, 16.358], [7.151, 0.074, 17.972], [4.806, 8.676, 22.292], [0.529, 1.686, 18.06], [5.914, 10.431, 22.008], [8.215, 1.87, 16.052], [2.139, 3.428, 23.394], [5.92, 6.926, 21.994], [4.536, 5.534, 20.023], [2.52, 9.689, 11.93], [6.268, 9.076, 16.168], [7.22, 3.411, 16.136], [9.546, 6.841, 18.013], [10.226, 10.119, 15.09], [6.646, 3.748, 13.827], [1.932, 3.131, 17.07], [9.276, 6.875, 16.129], [1.644, 6.239, 18.729], [9.468, 8.595, 10.35], [5.245, 2.341, 13.421], [3.302, 7.189, 16.013], [8.34, 10.297, 11.992], [5.678, 1.952, 16.471], [0.594, 9.086, 13.701], [7.683, 5.26, 13.65], [6.915, 0.434, 16.011], [5.099, 7.001, 15.247], [10.02, 8.588, 16.264], [7.203, 10.133, 13.318], [0.202, 5.8, 15.836], [8.326, 10.068, 14.861], [7.228, 5.111, 19.921], [2.052, 8.221, 16.85]]}, "structure_after_r2SCAN": {"cell_angstrom": [10.5, 10.5, 29.0], "elements": "Si Si Si O Si O Si O O O O Si Si Si Si O O Si O Si Si O O Si O Si O O Si O O Si O Si O Si Si O Si Si Si O O O O O O O O Si O O O O Si O O O O O O O O O O O O O O O O O O Hf Hf O O O O O O O O O Hf O O O O O O O O Hf O O O Hf O Hf O O Hf O Hf Hf Hf O O O Hf O O Hf Hf O O Hf O O Hf Hf O O O Hf Hf O O Hf Hf O Hf O O O O Hf Hf O O Hf O O O O Nb O Nb O O Ga O O Ga Nb O O O Nb Ga O O Ga O O O O", "tags": "101111000111011101011101101001101000010001110000010101001001000001010111211112112111222122212111221211221122222222112222112121111211212112121221111111111111111111111111", "positions_angstrom": [[2.832, 6.342, 11.401], [4.583, 10.281, 6.092], [5.577, 6.089, 11.046], [0.366, 0.265, 11.199], [9.3, 10.085, 10.78], [8.297, 4.059, 10.058], [7.96, 3.932, 8.478], [3.571, 0.845, 5.334], [2.392, 4.998, 7.597], [1.522, 2.407, 12.222], [5.952, 6.869, 9.667], [6.265, 7.9, 14.843], [2.43, 1.911, 5.851], [1.854, 10.115, 10.501], [4.532, 3.144, 10.379], [2.854, 0.621, 9.754], [4.439, 0.126, 7.695], [1.826, 3.707, 11.312], [9.932, 1.533, 7.351], [9.43, 3.911, 11.188], [0.155, 1.579, 12.352], [4.328, 6.768, 11.818], [4.771, 2.489, 8.873], [1.934, 8.492, 12.993], [5.235, 4.579, 10.557], [3.667, 1.329, 8.497], [3.005, 6.297, 9.774], [2.744, 3.464, 5.423], [8.448, 7.494, 6.649], [6.226, 8.551, 13.38], [8.348, 4.654, 15.339], [3.612, 7.319, 6.38], [2.485, 4.926, 12.115], [7.721, 10.218, 5.911], [0.664, 5.128, 5.731], [2.115, 6.365, 8.428], [6.062, 6.389, 8.118], [9.421, 2.386, 11.709], [2.249, 4.91, 5.972], [8.604, 1.15, 8.204], [9.87, 1.815, 5.747], [2.909, 3.317, 10.206], [1.169, 9.142, 9.371], [7.7, 6.96, 14.824], [9.361, 3.34, 5.41], [0.924, 1.578, 5.282], [7.606, 2.42, 8.02], [9.434, 7.773, 7.927], [8.337, 8.736, 5.609], [10.445, 8.017, 9.16], [4.711, 6.505, 7.258], [4.971, 2.196, 11.584], [7.852, 10.403, 7.524], [10.314, 1.061, 13.76], [9.651, 4.77, 6.153], [9.295, 4.494, 7.726], [0.655, 6.576, 9.111], [6.132, 10.405, 5.566], [3.072, 6.178, 5.323], [9.124, 4.833, 12.493], [4.128, 8.732, 5.793], [7.008, 7.414, 7.343], [8.808, 6.131, 5.819], [6.715, 4.896, 8.108], [2.352, 7.602, 7.389], [1.644, 7.307, 11.898], [8.712, 0.802, 5.168], [9.99, 3.471, 17.982], [2.51, 1.845, 7.479], [8.995, 0.656, 9.639], [6.748, 6.032, 12.156], [0.425, 4.19, 10.632], [8.629, 1.615, 23.647], [3.173, 6.966, 19.589], [8.464, -0.06, 19.556], [2.88, 7.962, 14.154], [2.013, 8.72, 19.397], [8.598, 3.366, 21.692], [4.559, 3.314, 18.218], [7.298, 8.71, 19.681], [0.944, 8.601, 23.72], [4.573, 8.55, 19.973], [6.832, 6.835, 18.032], [9.831, 1.677, 19.906], [4.753, 5.103, 22.177], [8.632, 8.607, 23.656], [8.596, 10.354, 21.7], [9.678, 5.152, 20.085], [5.873, 3.356, 21.88], [3.383, 1.607, 23.659], [8.601, 6.865, 21.691], [4.59, 1.365, 20.122], [0.628, 6.859, 21.891], [5.694, 1.619, 18.533], [2.81, 5.302, 16.172], [7.324, 1.687, 19.735], [3.384, 8.598, 23.647], [7.342, 6.856, 23.273], [9.994, 10.234, 18.228], [10.008, 5.111, 22.178], [6.163, 0.85, 14.005], [4.272, 7.137, 17.74], [7.337, 3.361, 23.273], [3.349, 6.836, 21.699], [8.326, 6.776, 19.611], [3.281, 10.357, 19.628], [10.009, 8.606, 22.19], [3.343, 10.36, 21.702], [3.344, 3.347, 21.693], [3.382, 5.094, 23.653], [10.009, 1.608, 22.185], [0.942, 1.609, 23.715], [0.939, 5.109, 23.711], [7.34, 10.358, 23.281], [5.874, 8.687, 18.252], [7.231, 3.525, 17.932], [0.621, 3.358, 21.894], [2.093, 10.354, 23.29], [6.193, 8.604, 23.704], [0.622, 10.356, 21.907], [8.626, 3.46, 19.611], [5.722, 5.118, 18.405], [6.188, 5.107, 23.702], [1.979, 1.125, 18.985], [8.629, 5.115, 23.644], [0.854, 4.858, 17.302], [3.789, 3.377, 16.291], [3.862, 2.831, 14.419], [4.566, 10.357, 18.056], [2.092, 6.85, 23.284], [0.397, 8.349, 18.219], [0.668, 0.552, 16.174], [4.752, 1.608, 22.183], [9.806, 8.394, 19.976], [6.19, 1.614, 23.706], [5.557, 4.53, 16.247], [7.105, -0.016, 17.86], [4.76, 8.602, 22.18], [0.476, 1.617, 17.971], [5.868, 10.357, 21.896], [8.158, 1.801, 15.966], [2.093, 3.354, 23.282], [5.874, 6.853, 21.882], [4.479, 5.459, 19.906], [2.522, 9.61, 11.878], [6.186, 9.0, 16.055], [7.157, 3.333, 16.07], [9.519, 6.721, 17.902], [10.196, 10.038, 15.032], [6.611, 3.674, 13.742], [1.846, 3.073, 16.994], [9.226, 6.781, 16.032], [1.596, 6.183, 18.615], [9.479, 8.538, 10.366], [5.197, 2.266, 13.392], [3.262, 7.105, 15.944], [8.302, 10.285, 11.934], [5.634, 1.874, 16.357], [0.548, 9.037, 13.607], [7.647, 5.185, 13.61], [6.866, 0.354, 15.929], [5.047, 6.909, 15.134], [9.974, 8.493, 16.163], [7.174, 10.06, 13.262], [0.159, 5.718, 15.703], [8.286, 10.004, 14.795], [7.168, 5.036, 19.818], [2.023, 8.18, 16.731]]}, "run_times": ["melt and quench of 2 cells with the learned potential PET-MAD, 64 runs (168 atoms): 3,096 to 5,842 s each on 4 vCPUs (AMD EPYC, Intel Xeon).", "r²SCAN relaxation, 127 runs (168 atoms): 116 to 860 s each on 16 vCPUs (AMD EPYC, Intel Xeon).", "HSE06 single point, 4 runs (168 atoms): 423 to 811 s each on 16 vCPUs (AMD EPYC, Intel Xeon)."]}